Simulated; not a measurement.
{"fragment": "BHF2", "formula": "BHF2", "face": "Mo(321)", "about": "Part of a network of reactions for the thermal atomic layer deposition of Mo on itself. The slab was cut from the crystal at rev-vdW-DF2's lattice (a = 3.149 Å), and is 8.2 Å thick, with its lowest 45% of atoms held. It has narrow (110) terraces, between close-packed steps. In rev-vdW-DF2's tests of this slab with Cl, CO and an adatom, a finer k-mesh than the energies' moved an energy of adsorption by up to 0.02 eV (0.9%), a wider cell (where the site was the same) by 0.010 eV (0.5%), and more held layers by 0.007 eV (0.4%), where the percentages are of those energies' mean size.", "method": "Plane-wave PAW DFT. rev-vdW-DF2 made the structures and vibrations, from starts that learned potentials proposed, and r²SCAN+rVV10, optB88-vdW and RPBE are single points on those structures. optB88-vdW is close kin to rev-vdW-DF2, so their agreement shows little, and RPBE has no dispersion, so it binds large fragments too weakly. A star marks what is adsorbed. Each fragment is alone in its cell on a clean face, where a film that grows is crowded and rough. Energies are electronic, with no zero-point energy unless they say so. The slab is Mo66, with its lowest 30 atoms held, in a cell of 1.11 nm² by 22.5 Å, with a dipole correction. Its k-mesh is 2×2 shifted for structures and 3×3 for energies, which are extrapolated from a Gaussian smearing of 0.2 eV. Each energy had a search for lower electronic states. rev-vdW-DF2's also tested for a magnet, and the other methods have spin only where it found one. Free molecules and solids were relaxed in rev-vdW-DF2 too, in cells and meshes of their own, and each method has one cutoff for them and the slab. Atoms count as bonded within 1.22 times the sum of their covalent radii plus 0.1 Å, and hollows of different stacking aren't told apart. Wavenumbers are with the slab held still, so by the reduced mass the stretch of a bond to one of its atoms is too low, by up to about half where that atom is much the lighter.", "search": "The learned potential PET-MAD relaxed 112 starts, which were made by docking it at random sites. It then tried 64 changes to the lowest. Another learned potential relaxed 144 more starts. DFT relaxed 5 of the proposed structures.", "known_errors": ["Against 9 binding energies of H, O and small molecules on Ru, Rh and Ir, derived from measurements, the mean absolute error was 0.33 eV (29% of the mean size) in rev-vdW-DF2, 0.49 (43%) in r²SCAN+rVV10, 0.33 (29%) in optB88-vdW and 0.29 (25%) in RPBE. In rev-vdW-DF2, all of them were too strong. RPBE's error is mostly that of NH₃ and two alkanes, which it binds too weakly or not at all. In rev-vdW-DF2, 7 differences between them of over 0.2 eV (0.61 on average) were 25% off, and 100% had the right sign. So rev-vdW-DF2 missed our pass mark (0.2 eV and 25%, with differences under 50% off and 85% right in sign). Trends between faces are barely tested. No measured case had a halogen, a precursor or a large ligand, or was on Mo or a compound.", "A random 75 early fragments were searched again, about three times as hard and from another seed. In rev-vdW-DF2 that found a state over 0.1 eV lower (3% of a mean formation energy) in 6 of them, by at most 0.8 eV. The larger ones among them had had about 50 to 65 starts on PET-MAD, where later ones have 112."], "first_starts_that_became_something_else_on_PET-MAD": {"BF2* + H*": 2}, "adsorption_energy_eV": {"reaction": "BHF2(g) → BHF2*", "rev-vdW-DF2": -1.19, "r²SCAN+rVV10": -1.41, "optB88-vdW": -1.15, "RPBE": -0.52, "range": "0.89 eV, 83% of their mean size (0.26 eV without RPBE)", "signs": "agree"}, "formation_energy_eV": {"reaction": "2 HF(g) + BH3(g) → BHF2* + 2 H2(g)", "rev-vdW-DF2": -4.14, "r²SCAN+rVV10": -4.42, "optB88-vdW": -4.16, "RPBE": -3.24, "range": "1.18 eV, 30% of their mean size (0.28 eV without RPBE)", "signs": "agree"}, "desorption": {"about": "Whole, by detailed balance with an ideal gas, assuming that every collision sticks with no barrier, on 15 sites a nm². It may react sooner. The adsorbate's atoms vibrate harmonically on a rigid slab, with imaginary modes and those under 50 cm⁻¹ raised to that, which understates the entropy of what is loosely bound.", "°C": [200, 300, 400], "rev-vdW-DF2_zero_point_change_on_adsorbing_eV": -0.03, "free_energy_of_adsorption_at_10_Pa_eV": {"rev-vdW-DF2": [0.01, 0.26, 0.51], "r²SCAN+rVV10": [-0.21, 0.04, 0.28], "optB88-vdW": [0.05, 0.3, 0.54], "RPBE": [0.67, 0.92, 1.17]}, "log10_rate_constant_per_s": {"rev-vdW-DF2": [4.2, 6.3, 7.8], "r²SCAN+rVV10": [1.8, 4.3, 6.1], "optB88-vdW": [4.6, 6.6, 8.0], "RPBE": [11.2, 12.1, 12.7], "range": [9.4, 7.8, 6.6], "range_without_RPBE": [2.8, 2.3, 1.9]}}, "in_rev-vdW-DF2": {"bonded": "B to 3 Mo; H to 1 Mo; F to 1 Mo", "bonds_to_the_slab_Å": {"B2–Mo(s)": [2.4, 2.52, 2.8], "H3–Mo(s)": [1.86], "F4–Mo(s)": [2.26]}, "own_bonds_Å": {"F1–B2": 1.39, "B2–H3": 1.35, "B2–F4": 1.47}, "bader_charge_e": -0.77, "bader_charges_e": {"F1": -0.86, "B2": 1.41, "H3": -0.49, "F4": -0.83}, "work_function_eV": {"clean": 4.45, "with_it": 4.62}, "d_band_centre_of_the_bonded_atoms_when_clean_eV": -0.2, "largest_move_of_a_slab_atom_Å": 0.12, "wavenumbers_cm-1": "60 94 172 195 245 389 469 741 775 997 1488 1538", "poses_and_their_eV_above_it_on_the_structures_mesh": [["B to 3 Mo; H to 1 Mo; F to 1 Mo", 0.0], ["B to 3 Mo; H to 1 Mo; F to 1 Mo", 0.03], ["F to 1 Mo (×2); B to 3 Mo; H to 1 Mo", 0.07], ["F to 1 Mo; B to 2 Mo; H to 1 Mo", 0.1]], "structure_Å": "F1 0.00 0.00 1.67; B2 -1.01 0.64 0.97; H3 -0.87 1.98 1.10; F4 -2.26 0.38 1.69; Mo(s) -1.26 -0.09 -1.44; Mo(s) -0.36 2.28 -0.66; Mo(s) -3.19 -0.85 0.05"}, "run_times": ["a search for a fragment's poses with the learned potential PET-MAD (70 atoms): 299 s on 16 vCPUs (AMD EPYC).", "relaxations with a learned potential, and not DFT (70 atoms): 25 s on one shared H100.", "rev-vdW-DF2 relaxation of a slab, 6 runs (66 to 70 atoms): 29 to 260 s each on 16 vCPUs (AMD EPYC, Intel Xeon).", "rev-vdW-DF2 single point on a slab, with a search for lower electronic states, 3 runs (66 to 70 atoms): 15 to 340 s each on 16 vCPUs (AMD EPYC).", "r²SCAN+rVV10 single point on a slab, with a search for lower electronic states, 2 runs (66 to 70 atoms): 109 to 129 s each on 16 vCPUs (AMD EPYC).", "optB88-vdW single point on a slab, with a search for lower electronic states, 2 runs (66 to 70 atoms): 31 to 62 s each on 16 vCPUs (AMD EPYC).", "RPBE single point on a slab, with a search for lower electronic states, 2 runs (66 to 70 atoms): 29 to 38 s each on 16 vCPUs (AMD EPYC).", "rev-vdW-DF2 force constants of an adsorbate by finite differences in the DFT code (70 atoms): 299 s on 16 vCPUs (AMD EPYC)."]}